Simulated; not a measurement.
{"formula": "AgIn4SnSe8", "space_group": "R3m", "property": "electric field gradients and quadrupole couplings", "method": {"name": "r²SCAN+rVV10", "program": "dft", "known_error": "In our tests on 74 crystals, 83 quadrupole couplings of various elements lay typically 10% from the measured ones, and within 25% four times in five, though small ones can be far off."}, "notes": ["Spin–orbit coupling is left out, which can move the gradients at and beside In and Sn. In our tests it moved some heavy elements' by next to nothing, and Bi's in Bi₂Se₃ by over half."], "caution": "Some of these results are doubtful; see the notes after them.", "values": {"sites": null}, "structure": {"cell": {"a": 8.101, "c": 19.588}, "sites": [["Ag", "3a", 0, 0, 0], ["In", "3a", 0, 0, 0.2476], ["In", "9b", 0.1737, 0.8263, 0.4567], ["Sn", "3a", 0, 0, 0.6312], ["Se", "3a", 0, 0, 0.384], ["Se", "3a", 0, 0, 0.8675], ["Se", "9b", 0.1593, 0.8407, 0.7116], ["Se", "9b", 0.1776, 0.8224, 0.2046]], "relaxed_in": "r²SCAN+rVV10", "starting_structure": "a calculated one from the Alexandria database"}, "ground_state": {"method": "r²SCAN+rVV10", "program": "dft", "energy_above_hull_meV_per_atom": 26, "magnetic_order": "none"}, "notes_on_the_results": {"notes": ["The gradients are for atoms at rest. Vzz is the tensor's principal value of largest size, in 10²¹ V/m², and η its asymmetry. C_Q is the size of eQVzz/h, for ¹¹⁵In, which has spin 9/2 and Q = +772 mb (Stone, IAEA, INDC(NDS)-0833, 2021). A site's number counts its element's sites in the structure's order. None is given as a value, since a gradient at In didn't settle.", "The gradient at In1 didn't settle, since its Vzz of about −0.18 changes by 0.07 on a coarser mesh of k-points.", "At In2, Vzz = −0.65 at 16° to its shortest bond (to Se) and η = 0.79, so ¹¹⁵In has C_Q = 12.2 MHz and its highest NQR line at 1.93 MHz. A coarser mesh of k-points changes it by 6%.", "By Löwdin's projections, In2's p orbital along the axis of Vzz holds 0.53 electrons, and the two across it 0.53 each on average. These counts move charge from anions to cations, so they compare only between sites with like neighbours, and to about 0.03 electron. In our tests an imbalance of under 0.2 electron followed the gradient poorly.", "Vzz at other sites: Ag −0.94, Sn −1.48, Se1 +14.7, Se2 −2.53, Se3 +5.68, Se4 +15.6.", "At another element's site that isn't called unsure, a coarser mesh of k-points may change the gradient by up to a quarter, or by 0.04 × 10²¹ V/m² where it is small."]}, "run_times": {"this_property": ["r²SCAN+rVV10 single point with electric field gradients, 2 runs (14 atoms): 21 s (6×6×6 k-mesh) and 27 s (8×8×8 k-mesh) on 16 vCPUs (AMD EPYC).", "r²SCAN+rVV10 single point (14 atoms, 6×6×6 k-mesh): 26 s on 16 vCPUs (AMD EPYC).", "Together these used 20 vCPU-minutes."]}}